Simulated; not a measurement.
{"material": "amorphous SiO₂/largely crystalline HfO₂ with an oxide layer of Ce, at 3.6×10¹⁴ cations/cm²", "family": "thinner and thicker dipole layers between amorphous silica and largely crystalline hafnia", "design": {"dopant": "Ce", "codopant": null, "share": 50, "cations": 4}, "added_cations_1e14_per_cm2": {"Ce": 3.63}, "method": "Learned potentials made this structure. NEP89 quenched the two films, and PET-MAD relaxed them, and then, with every mass set to 25 u, melted the middle of the stack at 5000 K, held it at 3200 K for 4.5 ps, cooled it to 1400 K in 9 ps and then to 100 K, and relaxed it. r²SCAN in our DFT code at 500 eV (PAW, Γ point, dipole correction) then relaxed it for up to 12 steps, towards 0.12 eV/Å. Atoms tagged 0 stayed where the potentials put them, and those tagged 2 moved as one body. The undoped stacks' and crystalline oxides' values were calculated beforehand in our DFT code, with the same PAW files. A threshold shift is the vacuum step of a blank, which is the same stack with a layer of HfO₂, less this stack's. The blank's layer has as many cations as this one. What HSE06 adds to the blank is taken from a blank with eight. No cell was tested for whether bonds still join the silica to the hafnia.", "check_against_measurements": {"summary": "At these doses this method failed its check, on La, Al and Y. With 4 cations their shifts from the blank were 0.165 V off (root mean square), where predicting no shift gives 0.166, and with 12 they were 0.37 V off, against 0.29. From the stack with no layer, which wasn't the check's zero, they were 0.05 and 0.20 V off. At both doses the three came out in the measured order, and differences between them were 0.04 and 0.31 V off, against 0.26 and 0.47 for predicting none. The measured values were interpolated or scaled from other doses. The other elements, and the gap, thickness and energy, are unchecked.", "properties": {}}, "limits": "There is no silicon channel, gate metal or fixed charge, and the layer was put at the interface by hand. The potentials have no explicit long-range electrostatics. PET-MAD's energies favour large dipoles more than r²SCAN's do, so it probably exaggerates differences between layers. The slab's free faces can set its gap. The melt's height is fixed by an assumed volume for each oxide, which the added thickness mostly repeats.", "zero_of_the_shifts": "The blank only adds HfO₂ to HfO₂, which should shift nothing, yet its vacuum step lies 0.21 ± 0.05 V from that of the stack with no layer, for an unknown cause. So the zero of these shifts is unsure by about that much, and those from the blank were mostly more negative than the measured ones.", "cells": 125, "threshold_shift_V": {"mean": -0.343, "standard_error": 0.061}, "added_thickness_angstrom": {"mean": 1.537, "standard_error": 0.023}, "slab_gap_r2SCAN_plus_HSE06_opening_eV": {"mean": 2.695, "standard_error": 0.051}, "energy_per_cation_from_crystalline_oxide_eV": {"mean": 0.558, "standard_error": 0.069}, "single_cells_shifts_V": [-0.34, -0.79, 0.42, 0.25, -0.47, -0.28, -0.66, -0.19, -0.84, -0.63, 0.36, -1.72, -1.04, 0.73, -0.01, -0.59, 0.12, 0.93, -0.58, -0.38, -0.43, -1.72, 0.1, 0.08, -0.18, 0.63, -0.24, -1.59, -0.2, -0.3, -0.33, -0.61, -0.53, -0.7, -0.38, -0.71, 0.91, -0.55, -0.42, -0.37, -0.45, 0.05, -1.03, -1.42, 0.04, -0.08, -0.24, -1.11, 0.04, -0.34, -0.83, 1.55, -0.68, 0.38, -1.69, -1.53, -0.1, -0.17, -0.98, 1.26, -0.78, -0.67, -1.52, 0.14, -0.32, -0.5, -0.45, -0.32, 0.07, 0.46, -0.72, 0.8, 0.96, 0.2, -1.02, -0.03, -1.63, -0.84, -0.41, -0.38, 0.26, -0.64, -0.28, 0.75, 0.32, -0.88, -0.76, -0.06, -0.39, -0.25, 0.52, -1.35, -0.37, -1.38, -0.06, -0.3, -0.8, -0.32, 0.25, 0.46, 0.04, -1.07, 0.07, -0.03, -1.12, -0.12, 0.04, -0.38, -0.68, -1.52, -0.17, -0.36, -0.14, -1.4, -2.54, -0.12, -0.4, -0.66, -0.22, 0.15, 0.7, -1.08, -0.77, 1.33, 0.35], "report": "Means over 125 cells, each ± its standard error. Learned potentials melted, quenched and relaxed them, and r²SCAN relaxed their middles further.\nLeft out: 3 because the gap was under 0.2 eV.\nThreshold shift from the blank: −0.34 ± 0.06 V. Single cells scatter by 0.69 V, with quartiles of −0.71, −0.34 and +0.04 V.\nThat is a dipole of −0.25 ± 0.04 D for each added cation, counted positive where the hafnia's side is positive.\nFrom the stack with no layer, the shift would be −0.13 ± 0.07 V. At this dose that zero came nearer the measurements, on the three elements that were compared.\nFormal ionic charges on the same atoms, with no electronic screening, would give −1.39 ± 0.33 V from the blank.\nIn 4 of the cells, HSE06 at fixed atoms moves the shift by −0.04 ± 0.01 V. That isn't included.\nNo measured shift was compared for Ce.\nCe: effective coordination number 4.6, with Ce–O bonds of 2.21 Å. Of its oxygens, 43% also bind Si and 64% Hf. Its depths have a standard deviation of 1.8 Å.\nAgainst the stack with no layer, Si–O–Si bridges change by −2.1 ± 0.2 a cell, and oxygens on just one Si by +4.3 ± 0.4. Against the blank, whose HfO₂ itself opens about two bridges, they change by −0.5 ± 0.2 and +1.2 ± 0.4.\nThickness added to the stack with no layer: +1.54 ± 0.02 Å. The melt was held 1.50 Å taller, by an assumed 41.3 Å³ for each added cation with its oxygen, so this thickness mostly repeats an input.\nGap of the whole slab: 2.70 ± 0.05 eV, against 5.13 in the blank. It is r²SCAN's mean of 1.25 eV, plus the 1.45 eV that HSE06 adds in 4 of the cells.\nIn r²SCAN the highest filled state lies 93% on O, with 46% in the two unmelted outer layers. In r²SCAN the lowest empty state lies 96% on Ce, with 0% in the two unmelted outer layers. A state's shares are as our DFT code divides it among the atoms, and another division would give other shares.\nEnergy to take in a cation from CeO₂ (space group 225, relaxed in r²SCAN in VASP): +0.56 ± 0.07 eV. It includes what the fast quench leaves in the glass.\nThe blank's layer has as many cations as this one. What HSE06 adds to the blank is taken from a blank with eight. No cell was tested for whether bonds still join the silica to the hafnia.\nr²SCAN's root mean square force on the melted atoms was 0.26 eV/Å before it relaxed them. The largest force left in a cell has a median of 0.11 eV/Å, and is at most 4.31.", "run_times": ["melt and quench of 2 cells with the learned potential PET-MAD, 64 runs (156 atoms): 2,606 to 5,207 s each on 4 vCPUs (AMD EPYC, Intel Xeon).", "r²SCAN relaxation in our DFT code, 128 runs (156 atoms): 310 to 4,120 s each on 16 vCPUs (AMD EPYC, Intel Xeon).", "HSE06 single point in our DFT code, 4 runs (156 atoms): 414 to 1,351 s each on 16 vCPUs (AMD EPYC)."]}